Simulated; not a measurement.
{"formula": "BaSn", "space_group": "I4_1/amd", "property": "Bader charges", "method": {"name": "r²SCAN, with Bader's analysis of the density", "program": "our DFT code", "known_error": "In our tests on over 100 crystals, our DFT code's and VASP's mean charges of an element differed by 0.01 e in the median, and by about 0.3 e at most, in perchlorates, where our DFT code's match a calculation with all the electrons."}, "notes": ["A Bader charge is not an oxidation state: in a salt it's usually smaller, and in an alloy it also counts how the atoms share the space.", "Our own script averages the atoms' charges, and gives any maximum of the density on a bond between two like atoms of a non-metal or metalloid to those atoms.", "Electrons between the atoms, as in an electride, count as an atom's unless the density has a maximum there.", "The values leave out spin–orbit coupling."], "structure": {"origin_choice": 2, "cell": {"a": 5.044, "c": 25.319}, "sites": [["Ba", "8e", 0, 0.25, 0.0674], ["Sn", "8e", 0, 0.25, 0.2153]], "relaxed_in": "r²SCAN", "starting_structure": "a calculated one from the Alexandria database"}, "values": {"mean_charges_e": {"Ba": 1.19, "Sn": -1.19}, "mean_basin_volumes_Å3": {"Ba": 33.0, "Sn": 47.5}}, "ground_state": {"method": "r²SCAN", "program": "our DFT code", "energy_above_hull_meV_per_atom": 36, "magnetic_order": "none"}, "notes_on_the_results": {"notes": ["The remaining notes are on the crystal's structure and ground state.", "The crystal lies 36 meV per atom above another structure of this formula, a measured one (COD 2311052) in space group Cmcm."]}, "run_times": {"this_property": ["Our DFT code, r²SCAN single point with Bader charges (8 atoms, 288 k-points): 23 s on 4 vCPUs (AMD EPYC)."]}}